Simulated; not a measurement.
{"formula": "HfCrSi2", "space_group": "Pbam", "property": "magnetic ground state among collinear orders", "method": {"name": "r²SCAN", "program": "dft", "known_error": "On metals of V to Ni other than oxides and halides in our tests, it told rightly whether a magnet has a net moment or is an antiferromagnet in 82 of 96, made strong magnets' net moments 14% too large on average, and gave moments to 13 of 22 that have no magnetic order. Its competing phases and elements may have used any of our builds. Put on one zero, their energies agreed within 0.13 meV per atom in nine of ten, but about one magnetic run in fifty ended in another state."}, "notes": ["The moments are spins alone, and a site's is that within a sphere whose radius is about 0.4 of its atom's shortest bond.", "A label such as Cr1 counts that element's sites, in the structure's order.", "The values with spin–orbit coupling rest on a further run, with no atom moved and the spins started along c. All the others leave it out.", "The polarisation is averaged over about 0.1 eV.", "Moments that are too large can reverse the polarisation's sign, as they do in iron.", "r²SCAN puts the magnetic metals Cr, Fe and Co too low in energy beside many of their compounds, so one that has been made can seem unstable, most of all where that element is among its competing phases.", "In our tests r²SCAN made most magnetic metals' net moments too large, a few by over half. A weak moment can be several times too large, and even a large one may not be real."], "caution": "Some of these results are doubtful; see the notes after them.", "values": {"magnetic_order": "ferrimagnetic", "kind_of_order_is_decided_in_this_method": true, "net_moment_μB_per_formula_unit": 0.19, "magnetisation_T": 0.039, "site_moments_μB": {"Cr1": 1.42, "Cr2": -0.41}, "spin_polarisation_at_fermi_level_percent": 4, "with_spin_orbit": {"sizes_of_spin_moments_μB": {"Cr": {"from": 0.44, "to": 1.42}}, "net_spin_moment_μB_per_formula_unit": 0.17}, "without_it_on_the_same_k_points": {"sizes_of_spin_moments_μB": {"Cr": {"from": 0.45, "to": 1.43}}, "net_spin_moment_μB_per_formula_unit": 0.17}, "list_of_orders": [{"order": "parallel spins on Cr1 with Cr2 opposed", "energy_meV_per_magnetic_atom": 0}, {"order": "spins opposed in all of the Cr1–Cr2 pairs at 2.52 Å, none of the Cr1–Cr1 pairs at 3.89 Å and none of the Cr1–Cr2 pairs at 4.50 Å (0.3 to 1.2 μB on Cr)", "energy_meV_per_magnetic_atom": 34}, {"order": "spins opposed in all of the Cr1–Cr2 pairs at 2.52 Å, all of the Cr1–Cr1 pairs at 3.89 Å and none of the Cr1–Cr2 pairs at 4.50 Å (0.4 to 1.0 μB on Cr)", "energy_meV_per_magnetic_atom": 41}]}, "structure": {"cell": {"a": 9.027, "b": 9.683, "c": 7.957}, "sites": [["Hf", "4g", 0.1684, 0.1786, 0], ["Hf", "8i", 0.1719, 0.4529, 0.2459], ["Cr", "4e", 0, 0, 0.2445], ["Cr", "8i", 0.0801, 0.7503, 0.2486], ["Si", "4g", 0.0387, 0.6202, 0], ["Si", "4g", 0.1286, 0.893, 0], ["Si", "4h", 0.0374, 0.6249, 0.5], ["Si", "4h", 0.1145, 0.8948, 0.5], ["Si", "8i", 0.1705, 0.182, 0.3507]], "relaxed_in": "r²SCAN", "starting_structure": "a calculated one from the Materials Project"}, "ground_state": {"method": "r²SCAN", "program": "dft", "energy_above_hull_meV_per_atom": 20}, "notes_on_the_results": {"notes": ["By their coarse meshes of k-points, the list's energies can be several meV off.", "This is the lowest state found from 71 collinear starts. The list's distances and energies, per magnetic atom, are from rougher runs with fewer k-points, on one structure close to the final one. With the two compared states relaxed and with the full k-points, the best other state whose large spins aren't parallel (spins opposed in all of the Cr1–Cr2 pairs at 2.52 Å, all of Cr1–Cr1 at 3.89 Å and all of Cr1–Cr2 at 4.50 Å) lies 14.8 meV per magnetic atom higher. The atoms that count as magnetic here are 1/3 of the Cr."]}}